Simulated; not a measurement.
{"conductor": "Pd2Si (Fe2P type)", "space_group": "P-62m (189)", "shape": "a free-standing wire along [0001]", "atoms_in_the_bare_cut's_repeat": "Pd12Si6", "nominal_diameter_nm_at_r²SCAN's_lattice": 0.96, "series": ["The wires of Pd2Si (Fe2P type) along [0001]"], "about": "The ballistic conductance counts the channels that are open along the current, with the atoms at rest. It's the most that this perfect periodic structure could pass, with ideal contacts, and isn't a resistivity: a real line conducts far less once it's longer than a mean free path, and roughness can scatter its surface's states most.", "method": "Plane-wave PAW DFT in VASP, in r²SCAN, PBEsol, RPBE and PBEsol+SOC, at 450 eV, with the datasets Si and Pd, about 11 Å of vacuum and no dipole correction. The structure is r²SCAN's, and in PBEsol and RPBE it's scaled evenly to that method's own bulk volume, without being relaxed again. PBEsol+SOC adds spin–orbit coupling to PBEsol's converged potential, without further self-consistency. The self-consistent run, which gives the work function, has a Gaussian smearing of 0.06 eV, and k-points that span 60 Å or more. In its fixed potential we took the bands and their slopes at 50 k-points in r²SCAN, on a mesh that is 3 times as fine near the Fermi level. Our own script then continued each level linearly across its cell of that mesh, found the chemical potential at 300 K, and averaged the number of open channels over the electrons' energies. The bulk's values are calculated likewise, along the same direction. The nominal diameter and cross-section are those of a cylinder that holds the conductor's atoms at the bulk's mean volume for an atom. The excess energy is at 0 K, over as much of the bulk crystal as its atoms make. 1 fΩ m² is 10⁻¹⁵ Ω m², and one quantum is 77.5 µS.", "structure_found_by": "Of the round cuts of about this diameter through the crystal, we took the one that breaks the fewest bonds for its girth and keeps near the formula, by a count of bonds and not by DFT. It keeps r²SCAN's bulk lattice along its axis, in the shortest repeat. PBEsol relaxed all its atoms, both as cut and from a shaken start with no symmetry. The shaken one ended no lower, to within 7 meV, so r²SCAN then relaxed the other. Longer repeats and other packings weren't searched, so it needn't be the lowest form, and a real wire might reconstruct or break up. r²SCAN's relaxation has 0.1 eV of smearing, and k-points that span 80 Å or more. With those it also tried a start with parallel moments and one with mixed signs. No moment of 0.1 μB stayed that lowers the cell by 3 meV, so the final runs start with no spin. r²SCAN was also searched again with its final run's settings, from parallel and mixed moments, and the lowest settled state is taken if it's over 3 meV lower, in that method alone and with no further relaxation.", "tests": "Our sums gave free electrons' exact conductance within 1% in one, two and three dimensions, but they can miscount at a node or a small gap, usually upwards, unless the mesh there is very fine. Several metals' bulk conductances are within about 1% of those that a second code, our DFT code, gave by another method, and CoSi's and CuAl2's within 3%. A finer mesh moved most tested bulks' by at most about 1%. In six wires, of Cu, Ru, Mo, NiAl, CoSi and NbAs, a cutoff of 600 eV, 5 Å more vacuum or denser k-points in the self-consistent run moved r²SCAN's conductance by at most 1.3%, its excess energy by 0.2% and its work function by 0.09 eV (2%). Two other settings matter more. ", "lab_check": "The conductance hasn't been checked against measurements. The work functions missed our check, on 24 clean faces of ten elements, in films of 1.5 nm or more, against Derry, Kern and Worth's recommended values (as arXiv:1902.07811 quotes them). On average r²SCAN's were 0.28 eV (5.9%) off, PBEsol's 0.20 eV (4.2%) and RPBE's 0.41 eV (8.7%), mostly too low, where our mark was 5%. Their changes between faces were 38 to 43% off, against a mark of 35%, though about 89% had the right sign.", "results": {"r²SCAN": {"ballistic_conductance_along": {"[0001]": {"in_quanta_of_2e2_over_h": 6.44, "per_area_of_the_cross_section_per_fOhm_m2": 0.686, "the_bulk's_per_fOhm_m2": 0.469, "over_the_bulk's": 1.46, "quanta_with_the_chemical_potential_shifted_by_eV": {"-0.2": 5.56, "-0.1": 6.28, "+0.1": 4.96, "+0.2": 5.23}, "conductivity_over_the_bulk's_if_all_states_had_one_lifetime": 1.17}}, "density_of_states_at_the_chemical_potential_per_eV_and_atom_of_the_conductor": 0.374, "the_bulk's_density_of_states": 0.192, "work_function_eV": 4.47, "excess_energy_eV_per_atom": 0.664, "excess_energy_per_nominal_surface_J_m2": 1.81}, "PBEsol": {"lengths_scaled_by": 0.9935, "ballistic_conductance_along": {"[0001]": {"in_quanta_of_2e2_over_h": 6.69, "per_area_of_the_cross_section_per_fOhm_m2": 0.722, "the_bulk's_per_fOhm_m2": 0.478, "over_the_bulk's": 1.51, "quanta_with_the_chemical_potential_shifted_by_eV": {"-0.2": 5.62, "-0.1": 6.56, "+0.1": 5.25, "+0.2": 5.14}, "conductivity_over_the_bulk's_if_all_states_had_one_lifetime": 1.25}}, "density_of_states_at_the_chemical_potential_per_eV_and_atom_of_the_conductor": 0.367, "the_bulk's_density_of_states": 0.198, "work_function_eV": 4.57, "excess_energy_eV_per_atom": 0.723, "excess_energy_per_nominal_surface_J_m2": 1.99}, "RPBE": {"lengths_scaled_by": 1.0131, "ballistic_conductance_along": {"[0001]": {"in_quanta_of_2e2_over_h": 6.51, "per_area_of_the_cross_section_per_fOhm_m2": 0.676, "the_bulk's_per_fOhm_m2": 0.475, "over_the_bulk's": 1.42, "quanta_with_the_chemical_potential_shifted_by_eV": {"-0.2": 5.56, "-0.1": 6.07, "+0.1": 4.65, "+0.2": 5.18}, "conductivity_over_the_bulk's_if_all_states_had_one_lifetime": 1.09}}, "density_of_states_at_the_chemical_potential_per_eV_and_atom_of_the_conductor": 0.445, "the_bulk's_density_of_states": 0.212, "work_function_eV": 4.32, "excess_energy_eV_per_atom": 0.523, "excess_energy_per_nominal_surface_J_m2": 1.39}, "PBEsol+SOC": {"lengths_scaled_by": 0.9935, "ballistic_conductance_along": {"[0001]": {"in_quanta_of_2e2_over_h": 6.61, "per_area_of_the_cross_section_per_fOhm_m2": 0.713, "the_bulk's_per_fOhm_m2": 0.475, "over_the_bulk's": 1.5, "quanta_with_the_chemical_potential_shifted_by_eV": {"-0.2": 5.58, "-0.1": 6.56, "+0.1": 5.22, "+0.2": 5.05}, "conductivity_over_the_bulk's_if_all_states_had_one_lifetime": 1.23}}, "density_of_states_at_the_chemical_potential_per_eV_and_atom_of_the_conductor": 0.369, "the_bulk's_density_of_states": 0.199}}, "agreement_on_the_conductance_per_area": {"[0001]": {"range_across_methods_as_percent_of_their_mean": 7, "it_is": "above the bulk's in every method"}}, "inside_the_wire": {"about": "In r²SCAN. The shares of the conductance along [0001] weigh each state by its projections on the atoms' spheres, which favour d orbitals.", "a_bond_joins_atoms_of_the_ideal_cut_within_A": 3.06, "percent_of_the_bulk's_bonds_lost": 28, "mean_change_in_a_bond's_length_percent": -1.7, "widest_distance_across_between_nuclei_A": 8.3, "percent_of_atoms_that_lost_a_bond": 67, "percent_of_the_conductance_on_those": 70}, "structure_in_r²SCAN": {"repeat_A": [[3.5042, 0.0, 0.0]], "currents'_directions": {"[0001]": [1.0, 0.0, 0.0]}, "atoms_A": [["Pd", 0.0, 5.385, 7.993], ["Pd", 1.752, 4.286, 9.897], ["Si", 0.0, 3.004, 8.417], ["Si", 1.752, 6.321, 6.373], ["Si", 0.0, 6.208, 10.267], ["Pd", 1.752, 3.724, 6.506], ["Pd", 1.752, 7.503, 8.689], ["Pd", 0.0, 5.403, 5.04], ["Pd", 0.0, 7.934, 6.501], ["Pd", 0.0, 2.128, 10.809], ["Pd", 0.0, 4.575, 12.222], ["Pd", 0.0, 1.443, 6.559], ["Pd", 0.0, 8.598, 10.69], ["Pd", 1.752, 1.504, 8.713], ["Pd", 1.752, 6.702, 11.714], ["Si", 0.0, 3.055, 4.968], ["Si", 1.752, 3.056, 12.028], ["Si", 0.0, 9.17, 8.499]]}, "run_times": ["r²SCAN relaxation of a bulk crystal, in VASP, 2 runs (9 atoms): 97 to 179 s each on 16 vCPUs (AMD EPYC, Intel Xeon).", "r²SCAN bands of a bulk crystal, in VASP (9 atoms): 724 s on 32 vCPUs (AMD EPYC).", "PBEsol relaxation of a bulk crystal, in VASP, 2 runs (9 atoms): 49 to 246 s each on 16 vCPUs (AMD EPYC).", "PBEsol bands of a bulk crystal, in VASP (9 atoms): 239 s on 32 vCPUs (AMD EPYC).", "RPBE relaxation of a bulk crystal, in VASP, 2 runs (9 atoms): 89 to 162 s each on 16 vCPUs (AMD EPYC).", "RPBE bands of a bulk crystal, in VASP (9 atoms): 246 s on 32 vCPUs (AMD EPYC).", "PBEsol bands with spin–orbit coupling of a bulk crystal, in VASP (9 atoms): 772 s on 32 vCPUs (AMD EPYC).", "PBEsol relaxation of a wire, in VASP, 2 runs (18 atoms): 281 to 310 s each on 32 vCPUs (AMD EPYC, Intel Xeon).", "r²SCAN relaxation of a wire, in VASP (18 atoms): 443 s on 32 vCPUs (AMD EPYC).", "r²SCAN single point of a wire, in VASP, 4 runs (18 atoms): 312 to 603 s each on 32 vCPUs (AMD EPYC).", "r²SCAN bands of a wire, in VASP (18 atoms): 1,240 s on 32 vCPUs (AMD EPYC).", "r²SCAN single point of a bulk crystal, in VASP (9 atoms): 136 s on 16 vCPUs (Intel Xeon).", "PBEsol bands of a wire, in VASP (18 atoms): 342 s on 32 vCPUs (AMD EPYC).", "PBEsol single point of a bulk crystal, in VASP (9 atoms): 63 s on 16 vCPUs (AMD EPYC).", "RPBE bands of a wire, in VASP (18 atoms): 399 s on 32 vCPUs (AMD EPYC).", "RPBE single point of a bulk crystal, in VASP (9 atoms): 77 s on 16 vCPUs (AMD EPYC).", "PBEsol bands with spin–orbit coupling of a wire, in VASP (18 atoms): 1,110 s on 32 vCPUs (Intel Xeon)."]}